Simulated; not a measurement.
{"formula": "BaRu(AsO4)2", "space_group": "P-3", "property": "effective masses", "method": {"name": "r²SCAN without spin–orbit coupling or phonons, as the bare bands' conductivity masses, averaged over each edge's carriers at 300 K", "program": "The DFT code and BoltzTraP2 26.3.1"}, "notes": ["A carrier's mass is the harmonic mean over directions.", "The distance to the next band is the least at one k-point, among the states within 0.1 eV of the edge.", "The masses are averaged over magnetic domains.", "A density-of-states mass is that of one band with both spins which would hold as many carriers.", "The moments are held in their order, which a real crystal may have lost at 300 K. Another order, even of nearly the same energy, can halve or double a heavy mass.", "Coordinates of k are in the reciprocal axes of the conventional cell.", "The remaining notes are on the crystal's structure and ground state.", "r²SCAN can choose the wrong magnetic order, or give one to a crystal that really has none."], "caution": "Some of these results are doubtful; see the notes after them.", "values": {"electron_mass_mₑ": 6.6, "electron_masses_by_direction_mₑ": {"in the ab plane": 4.7, "along c": 31}, "electron_density_of_states_mass_mₑ": 5.2, "effective_density_of_conduction_states_at_300_K_per_cm3": 3e+20, "conduction_bottom_at": "M", "distance_to_the_next_conduction_band_of_its_spin_eV": 0.32, "distance_to_the_conduction_bottom_of_the_other_spin_eV": 1.99, "hole_mass_mₑ": 8.1, "hole_masses_by_direction_mₑ": {"in the ab plane": 5.8, "along c": 36}, "hole_density_of_states_mass_mₑ": 7.7, "effective_density_of_valence_states_at_300_K_per_cm3": 5.4e+20, "valence_top_at": "near k = (0, 0.27, 0.34)", "distance_to_the_next_valence_band_of_its_spin_eV": 1.71, "distance_to_the_valence_top_of_the_other_spin_eV": 0.59}, "structure": {"cell": {"a": 4.989, "c": 7.867}, "sites": [["Ba", "1a", 0, 0, 0], ["Ru", "1b", 0, 0, 0.5], ["As", "2d", "1/3", "2/3", 0.2837], ["O", "2d", "1/3", "2/3", 0.0723], ["O", "6g", 0.0235, 0.3233, 0.3455]], "relaxed_in": "r²SCAN", "starting_structure": "a calculated one from the Alexandria database"}, "ground_state": {"method": "r²SCAN", "program": "dft", "energy_above_hull_meV_per_atom": 58, "magnetic_order": "ferromagnetic", "kind_of_order_is_decided_in_this_method": false}, "notes_on_the_results": {"notes": ["HSE06 puts the valence top at M, so the holes' masses may differ from these.", "The gap of these bands, 0.41 eV, is well under HSE06's, 1.93, but HSE06 can overstate the gaps of such compounds, so either may be the nearer.", "The real crystal may be a metal, without these band edges.", "The remaining notes are on the crystal's structure and ground state.", "The magnetic order is undecided, since the lowest states are too close to rank with confidence.", "A distortion to a lower symmetry strains the crystal by up to 0.2% and shifts atoms by up to 0.06 Å, which is averaged out in the structure that is given.", "Without a U, the gap in r²SCAN of a compound with moments on an open d shell can be several times too narrow.", "The ground state leaves out spin–orbit coupling, which is strong on Ru, and can change or remove the moments, and with them the order and any gap."], "on_the_method": {"known_error": "We have no test on magnets or on bands as narrow as its electrons' and holes', whose masses depend strongly on the functional, and whose real carriers often hop as small polarons."}}, "run_times": {"this_property": ["r²SCAN single point with band energies, 5 runs (12 atoms, 256 k-points, spin-polarised): from 24 s (bands at 2 k-points) to 40 s (bands at 320 k-points) on 16 vCPUs (AMD EPYC), summing to 2.6 min.", "BoltzTraP2, band interpolation and Boltzmann transport (12 atoms, 3 bands, 438 irreducible k-points): 5 s on 4 vCPUs (AMD EPYC).", "Together these used 43 vCPU-minutes."]}}